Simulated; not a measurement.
{"formula": "LiBa4Ga5Se12", "space_group": "P-42_1c", "property": "relaxed structure and ground state", "method": {"name": "r²SCAN", "program": "dft", "in_general": "The crystal is relaxed with density functional theory in a plane-wave PAW code, using r²SCAN, a meta-GGA functional, with spin. DFT starts from a learned potential's guess (PET-MAD or PET-OMat) where that lies near the starting structure, and from the starting structure too where the guess goes far. A few collinear magnetic orders are tried wherever a moment survives, and the relaxation keeps the starting symmetry unless such an order lowers it. All this is at 0 K, for perfectly ordered crystals, without zero-point energy, spin–orbit coupling, a Hubbard U or long-range dispersion forces."}, "structure": {"cell": {"a": 13.717, "c": 6.561}, "sites": [["Li", "2a", 0, 0, 0], ["Ba", "8e", 0.021, 0.3065, 0.0512], ["Ga", "2b", 0, 0, 0.5], ["Ga", "8e", 0.1428, 0.7558, 0.5529], ["Se", "8e", 0.0145, 0.642, 0.5503], ["Se", "8e", 0.095, 0.9034, 0.7334], ["Se", "8e", 0.197, 0.7923, 0.2106]], "relaxed_in": "r²SCAN", "starting_structure": "a measured one from the Crystallography Open Database", "before_relaxation": {"space_group": "P-42_1c", "cell": {"a": 13.591, "c": 6.515}, "sites": [["Li", "2a", 0, 0, 0], ["Ba", "8e", 0.0224, 0.2997, 0.0478], ["Ga", "2b", 0, 0, 0.5], ["Ga", "8e", 0.1416, 0.7566, 0.553], ["Se", "8e", 0.0123, 0.6405, 0.5455], ["Se", "8e", 0.0896, 0.9, 0.7392], ["Se", "8e", 0.196, 0.7919, 0.2097]]}}, "values": {"volume_Å3_per_atom": 28.05, "density_g_per_cm3": 4.98, "formation_energy_eV_per_atom": -1.441, "cohesive_energy_eV_per_atom": 3.91, "band_gap_eV": 2.4, "least_direct_gap_eV": 2.4, "magnetic_order": "none"}, "measured": ["Measured at 93 K: a = 13.591 Å and c = 6.515 Å (Yin et al., Dalton Transactions, 2012; COD 7018053). The relaxed volume is 2.6% larger. In the measured cell, the relaxed fractional coordinates put every atom within 0.10 Å of its measured place."], "notes_on_the_results": {"notes": ["Relaxed LiBa₄Ga₅Se₁₂: space group P-42_1c, 44 atoms in the primitive cell, 28.05 Å³ per atom, 4.98 g/cm³", "Neighbours: Li has 4 Se at 2.55 Å [LiSe₄ tetrahedron, angles 93 to 118°]. Ba has 9 Se (7 at 3.30 to 3.45 and 2 at 3.89 to 4.18 Å) and 3 Ga (1 at 3.86, 1 at 4.06 and 1 at 4.08 Å) [1 more Se at 4.84 Å]. Ga1 and Ga2 have 4 Se at 2.35 to 2.44 Å [GaSe₄ tetrahedron, angles 101 to 114°]. Se1 has 1 Ga at 2.35 Å and 4 Ba at 3.30 to 3.40 Å. Se2 has 2 Ga at 2.41 and 2.44 Å, 1 Li at 2.55 Å and 2 Ba at 3.39 and 3.89 Å. Se3 has 2 Ga at 2.42 and 2.43 Å (109° apart) and 3 Ba (1 at 3.43, 1 at 3.45 and 1 at 4.18 Å). The shortest Li–Ga distance is 3.28 Å and Ga–Ga 3.90 Å.", "Formation energy: −1.441 eV per atom, from bcc Li (space group Im-3m), bcc Ba (space group Im-3m), α-Ga (space group Cmce) and trigonal Se (space group P3_121).", "Magnetism: no moments survive from a start with parallel spins.", "Band gap (r²SCAN): 2.40 eV, direct, at Γ."]}, "run_times": {"this_calculation": ["The learned potential PET-MAD, first guess at the structure, which DFT may not use (44 atoms): 14 s on 4 vCPUs (Intel Xeon).", "r²SCAN single point, 2 runs (44 atoms): 24 s (32 k-points) and 31 s (8 k-points, spin-polarised) on 16 vCPUs (AMD EPYC).", "r²SCAN relaxation (44 atoms, 8 k-points, 5 steps): 27 s on 16 vCPUs (AMD EPYC).", "r²SCAN single point with band energies, 2 runs (44 atoms, 8 k-points): 18 s (bands at 5 k-points) and 76 s (bands at 46 k-points) on 16 vCPUs (AMD EPYC).", "Together these used 48 vCPU-minutes."]}}